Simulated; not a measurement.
{"formula": "Ba2BiInSe5", "space_group": "Cmc2_1", "property": "an insulator's gap by self-consistent GW, with excitons in the screening", "method": {"name": "QSGW with the vertex, starting from the crystal as relaxed in r²SCAN+rVV10", "program": "VASP 6.6.1; our DFT code", "as_run": ["QSGW with the vertex, by VASP on top of our DFT code's G₀W₀, on the structure that r²SCAN+rVV10 relaxed in our DFT code, without spin–orbit coupling or phonons. Starting from HSE06, the levels and orbitals are iterated in both G and the screening, first plainly and then with the attraction between electrons and holes in the screening."], "by_quantity": ["band gap, least direct gap: QSGW with the vertex"], "in_general": "Quasiparticle self-consistent GW, with a vertex that adds the attraction between electrons and holes to its screening, and so removes most of plain QSGW's excess. A like method missed measured gaps by 0.3 eV on average over 101 crystals (Großmann and colleagues, 2025). Spin–orbit coupling and phonons, which both narrow gaps, are left out. Our DFT code calculates the first step and VASP the further cycles. Our own scripts extrapolate the first step in plane waves and k-points, add the cycles' change, corrected for their coarse mesh, and interpolate onto denser bands.", "caveats": ["The vertex's step is from 3 k-points, with 64 filled bands and 52 empty ones. The numerical error is about ±0.19 eV, its largest part from the vertex's bands and cycles."]}, "notes": ["QSGW with the vertex, by VASP on top of our DFT code's G₀W₀, on the structure that r²SCAN+rVV10 relaxed in our DFT code, without spin–orbit coupling or phonons. Starting from HSE06, the levels and orbitals are iterated in both G and the screening, first plainly and then with the attraction between electrons and holes in the screening.", "The attraction between electrons and holes makes the electrons screen more strongly, and that is what narrows the gap."], "values": {"band_gap_by_QSGW_with_the_vertex_in_eV": 2.23, "least_direct_gap_by_QSGW_with_the_vertex_in_eV": 2.56}, "structure": {"cell": {"a": 4.325, "b": 19.093, "c": 13.23}, "sites": [["Ba", "4a", 0, 0.1134, 0], ["Ba", "4a", 0, 0.129, 0.3735], ["Bi", "4a", 0, 0.2163, 0.6632], ["In", "4a", 0, 0.442, 0.2438], ["Se", "4a", 0, 0.045, 0.6322], ["Se", "4a", 0, 0.2847, 0.0177], ["Se", "4a", 0, 0.3125, 0.32], ["Se", "4a", 0, 0.3585, 0.6843], ["Se", "4a", 0, 0.4957, 0.914]], "relaxed_in": "r²SCAN+rVV10", "starting_structure": "a measured one from the Crystallography Open Database"}, "notes_on_the_results": {"notes": ["Band gap by QSGW with the vertex: 2.23 eV, indirect, from a point near k = (0.26, 1, 0) to Γ. The least direct gap is 2.56 eV, at Γ. Here k is in the reciprocal axes of the conventional cell.", "Between the two edge states HSE06 gives a gap of 1.79 eV, one step of GW from it gives 2.22, QSGW gives 2.41 and QSGW with the vertex gives 2.23.", "Spin–orbit coupling narrows r²SCAN's gap by 0.10 eV, which isn't included."], "on_the_method": {"uncertainty_of_the_calculation": {"band gap": "0.19 eV"}}}, "run_times": {"this_calculation": ["Our DFT code, G₀W₀@HSE06 quasiparticle energies with their ground state, 2 runs (18 atoms, 1,368 bands, 100 eV screening cutoff): 87 s (5 k-points) and 3.0 min (10 k-points) on 16 vCPUs (AMD EPYC).", "Our DFT code, G₀W₀@r²SCAN quasiparticle energies with their ground state, 2 runs (18 atoms, 3 k-points): 2.6 min (1,479 bands, 105 eV screening cutoff) and 2.8 min (1,368 bands, 100 eV screening cutoff) on 4 vCPUs.", "Our DFT code, G₀W₀@r²SCAN quasiparticle energies with their ground state (18 atoms, 3 k-points, 2,773 bands, 165 eV screening cutoff): 4.7 min on 16 vCPUs (Intel Xeon).", "Our DFT code, G₀W₀@r²SCAN quasiparticle energies with their ground state (18 atoms, 3 k-points, 5,344 bands, 260 eV screening cutoff): 3.9 min on 60 vCPUs (AMD EPYC).", "Our DFT code, r²SCAN+rVV10 single point with band energies (18 atoms, 20 k-points, bands at 3 k-points): 37 s on 4 vCPUs (Intel Xeon).", "Our DFT code, r²SCAN single point, 2 runs (18 atoms): 53 s (20 k-points) and 2.5 min (80 k-points) on 4 vCPUs (Intel Xeon).", "Our DFT code, r²SCAN single point with band energies (18 atoms, 20 k-points, bands at 48 k-points): 37 s on 16 vCPUs (AMD EPYC).", "Our DFT code, r²SCAN single point with band energies, 3 runs (18 atoms, 20 k-points): from 54 s (bands at 1 k-point) to 79 s (bands at 10 k-points) on 4 vCPUs (Intel Xeon), summing to 3.4 min.", "Our DFT code, r²SCAN+SOC single point with band energies (18 atoms, 20 k-points, with a search for the band edges over many further k-points): 2.0 min on 16 vCPUs (Intel Xeon)."]}}